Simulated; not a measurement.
{"formula": "Ca3Au2Ga9", "space_group": "Immm", "property": "plasma frequency and Fermi velocity", "method": {"name": "r²SCAN", "program": "The DFT code and BoltzTraP2 26.3.1", "known_error": "In our tests on 28 metals, its plasma frequencies missed the measured ones by 13% in the median and were mostly too high, most of all in the magnets Fe and FeSn, at 1.7 and 2.6 times the measured."}, "notes": ["BoltzTraP2 interpolated the bands from 2392 irreducible k-points. The sums over the Fermi surface are at 300 K, without spin–orbit coupling. The plasma frequency is Drude's, unscreened. All electrons are taken to have one mean free path λ, which isn't calculated. Correlations that make electrons heavier are left out."], "values": {"plasma_frequency_eV": 3.84, "rms_fermi_velocity_1e5_m_per_s": 6.84, "resistivity_times_mean_free_path_1e-16_ohm_m2": 24.5, "lowest_plasma_frequency_eV": 3.11, "highest_plasma_frequency_eV": 4.51, "resistivity_times_mean_free_path_along_best_axis_1e-16_ohm_m2": 18.6, "resistivity_times_mean_free_path_along_worst_axis_1e-16_ohm_m2": 34.5}, "structure": {"cell": {"a": 4.326, "b": 9.719, "c": 12.741}, "sites": [["Ca", "2a", 0, 0, 0], ["Ca", "4i", 0, 0, 0.3052], ["Au", "4h", 0, 0.1964, 0.5], ["Ga", "2d", 0.5, 0, 0.5], ["Ga", "8l", 0, 0.2785, 0.1436], ["Ga", "8l", 0, 0.3699, 0.3395]], "relaxed_in": "r²SCAN", "starting_structure": "a calculated one from the Alexandria database"}, "ground_state": {"method": "r²SCAN", "program": "dft", "energy_above_hull_meV_per_atom": 43, "magnetic_order": "none"}, "notes_on_the_results": {"notes": ["The plasma frequency is 4.51 eV along a, 3.75 along c and 3.11 along b, with a root mean square of 3.84. On their own k-mesh, these sums have 0.23 states per eV and atom at the Fermi level.", "The resistivity times λ is 18.6 × 10⁻¹⁶ Ω m² along a, 25.4 along c and 34.5 along b, with a harmonic mean of 24.5."]}, "run_times": {"this_property": ["r²SCAN single point with band energies, 10 runs (14 atoms, 160 k-points): from 11 s (bands at 54 k-points) to 60 s (bands at 1,196 k-points) on 16 vCPUs, summing to 6.2 min.", "BoltzTraP2, band interpolation and Boltzmann transport, 5 runs (14 atoms, 6 bands): from 4 s (135 irreducible k-points) to 40 s (2,392 irreducible k-points) on 4 vCPUs (AMD EPYC), summing to 67 s.", "Together these used 1.7 vCPU-hours."]}}